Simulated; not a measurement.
{"material": "ZrO2 with Tb on 18.8% of the cation sites and compensating vacancies on 4.69% of the O sites, stress-free", "wanted": "its permittivity, stiffness and piezoelectric constants", "series": ["ZrO2 with 6 X on cation sites and 3 anion vacancies, in a cell of 32 formula units, stress-free: the element X changes", "Fluorite oxides with 6 Tb on cation sites and 3 anion vacancies, in a cell of 32 formula units, stress-free: the host changes", "ZrO2 with 2n Tb on cation sites and n anion vacancies, in a cell of 32 formula units, stress-free: the number n changes"], "method": "Plane-wave PAW DFT in our DFT code, at 0 K, in a neutral periodic cell of 32 formula units, Zr26Tb6O61, with a smooth cutoff centred at 570 eV (510 in HSE06). Structures were searched with the learned potential PET-MAD, and relaxed on the forces of r²SCAN+rVV10. The cations are in one fixed quasi-random arrangement. Vacancies and guest anions are on the lowest sites that a search of each stress-free phase found. The search for the tetragonal phase leans against forms in which Hf and Zr lose their eighth bond, so such a form can lie lower. The cell's edges are relaxed and its angles held, but for the monoclinic one. The 4f shell of Tb is held in the core. Values in r²SCAN, PBEsol, LDA and HSE06 are each relaxed again in that functional, on its own lattice. Gaps are between the last filled and the first empty level on four k-points that include Γ, after a search for lower electronic states. Optical permittivities and Born charges are by perturbation theory, on k-points that our DFT code refines. The ions' harmonic response, the stiffness and the Berry phases are by finite differences on the k-point (¼, ¼, ¼), and in HSE06 on those four points.", "definitions": "Permittivities are relative and at fixed strain, stiffnesses are at fixed field, and piezoelectric constants are the proper ones. All are those of one domain, with no part from moving walls, hopping defects or a change of phase. Axes 1, 2 and 3 are x, y and z, which lie along or near each cell's a, b and c. In the polar phase a is the long axis, and c points along the polarisation as counted from the fluorite structure. The tetragonal phase has a cell like the fluorite's, and its fourfold axis is that of its largest shift, which is usually a. d33f is along c, with the plane across it clamped. A mean is a third of the trace. The effective polar frequency is that at which one vibration with all the Born charges' strength would give the ions' part of the permittivity. The shifts are means along axis 3, for a field or a strain along it, and linearity is tested only there. Coordinations are Hoppe's effective ones.", "known_errors": ["Mean errors of r²SCAN+rVV10 against measurements at room temperature, with marks that were set beforehand: monoclinic and polar fluorites' static permittivity, 17% on 4 values (mark 25%); bulk yttria-stabilised zirconia's static permittivity, 21% on 4 values (mark 20%) and 44% on 1 change with doping, which misses; doped tetragonal and cubic films' static permittivity, 41% on 6 values (mark 25%), which misses; yttria-stabilised zirconia's optical permittivity, 9% on 1 value (mark 10%).", "For HfO2 and its alloys alone, the sizes were off by these amounts: static permittivity −31 to +145% (8 values).", "For ZrO2 and its alloys alone, the sizes were off by these amounts: static permittivity −11 to +27% (6 values); optical permittivity +9% (1 value).", "Laboratories differ by up to about half on these permittivities. Stiffnesses, piezoelectric constants, strained films and uncompensated vacancies weren't checked against measurements.", "Against denser k-meshes, in one or two doped cells, the semilocal permittivities, stiffnesses and e33 moved by 0.2% at most, and the shears' e by under 2%, but the one k-point splits tetragonal HfO2's two equal principal values by up to 6%.", "In 16 polar cells VASP, along our DFT code's patterns of shifts, differed on average by 2.9% in the ions' part of ε33, 3.7% in e33 and 0.6% in C33.", "In 3 doped hafnias, the standard deviation between two or three quasi-random arrangements was 0 to 2% in the monoclinic phase's mean static permittivity, 1 to 5% in the polar one's, 18 to 39% in the tetragonal one's and 7 to 43% in e33.", "In 5 doped zirconias, the standard deviation between two or three quasi-random arrangements was 0 to 1% in the monoclinic phase's mean static permittivity, 1 to 10% in the polar one's, 2 to 7% in the tetragonal one's and 3 to 32% in e33."], "doubts": ["Some of these results are doubtful; see the notes after them."], "phases": {"polar orthorhombic (Pca2₁)": {"mean_static_permittivity": {"r²SCAN+rVV10": 28.3, "r²SCAN": 28.5, "PBEsol": 29.6, "HSE06": 27.3}, "static_permittivity_11_22_33": {"r²SCAN+rVV10": [23.7, 26.5, 34.8], "r²SCAN": [23.7, 27.4, 34.4], "PBEsol": [24.4, 28.3, 36.0], "HSE06": [23.1, 26.3, 32.4]}, "mean_optical_permittivity": {"r²SCAN+rVV10": 4.84, "r²SCAN": 4.81, "PBEsol": 5.26, "HSE06": 4.49}, "e33_C_per_m2": {"r²SCAN+rVV10": -0.31, "r²SCAN": -0.19, "PBEsol": -0.18, "HSE06": -0.1}, "e31_C_per_m2": {"r²SCAN+rVV10": 0.4, "r²SCAN": 0.08, "PBEsol": 0.6, "HSE06": 0.02}, "e32_C_per_m2": {"r²SCAN+rVV10": -0.42, "r²SCAN": -0.43, "PBEsol": -0.22, "HSE06": -0.35}, "e15_C_per_m2": {"r²SCAN+rVV10": 0.18, "r²SCAN": 0.15, "PBEsol": 0.22, "HSE06": 0.13}, "e24_C_per_m2": {"r²SCAN+rVV10": 0.78, "r²SCAN": 0.77, "PBEsol": 0.82, "HSE06": 0.71}, "d33_pm_per_V": {"r²SCAN+rVV10": -1.0, "r²SCAN": -0.4, "PBEsol": -1.0, "HSE06": -0.1}, "d31_pm_per_V": {"r²SCAN+rVV10": 3.0, "r²SCAN": 1.5, "PBEsol": 3.5, "HSE06": 1.0}, "d32_pm_per_V": {"r²SCAN+rVV10": -1.9, "r²SCAN": -1.6, "PBEsol": -1.4, "HSE06": -1.3}, "d15_pm_per_V": {"r²SCAN+rVV10": 3.8, "r²SCAN": 3.4, "PBEsol": 4.8, "HSE06": 2.9}, "d24_pm_per_V": {"r²SCAN+rVV10": 12.6, "r²SCAN": 12.7, "PBEsol": 14.2, "HSE06": 11.4}, "d33f_pm_per_V": {"r²SCAN+rVV10": -0.88, "r²SCAN": -0.56, "PBEsol": -0.56, "HSE06": -0.3}, "C11_C22_C33_GPa": {"r²SCAN+rVV10": [308, 374, 368], "r²SCAN": [297, 366, 365], "PBEsol": [300, 360, 360], "HSE06": [296, 372, 372]}, "C23_C13_C12_GPa": {"r²SCAN+rVV10": [132, 101, 130], "r²SCAN": [127, 95, 121], "PBEsol": [129, 102, 124], "HSE06": [127, 91, 118]}, "C44_C55_C66_GPa": {"r²SCAN+rVV10": [65, 56, 73], "r²SCAN": [64, 53, 72], "PBEsol": [61, 53, 70], "HSE06": [66, 53, 73]}, "Hill_bulk_and_shear_moduli_GPa": {"r²SCAN+rVV10": [195, 80], "r²SCAN": [189, 79], "PBEsol": [190, 77], "HSE06": [188, 81]}, "gap_eV": {"r²SCAN+rVV10": 3.9, "r²SCAN": 3.93, "PBEsol": 3.48, "HSE06": 5.02}, "lattice_constants_A": {"r²SCAN+rVV10": [5.249, 5.139, 5.171], "r²SCAN": [5.268, 5.149, 5.184], "PBEsol": [5.235, 5.125, 5.159], "HSE06": [5.255, 5.136, 5.17]}, "no_value": {"LDA": "It relaxed to a structure nearer to the tetragonal phase. It ended 0.22 Å rms from the pure tetragonal phase, with 1 atom over 0.7 Å from its sites, and 13% of the way to the polar phase."}, "what_explains_them_in_r²SCAN+rVV10": {"volume_per_cation_site_A3": 34.87, "density_g_per_cm3": 6.401, "by_element": {"Tb": {"coordination": 6.4, "bond_A": 2.299, "bader_charge_e": 2.19, "mean_born_charge_e": 3.98, "shift_against_O_pm_per_MV_per_cm": 1.57, "shift_against_O_pm_per_percent_of_strain": -0.89}, "Zr": {"coordination": 6.5, "bond_A": 2.144, "bader_charge_e": 2.68, "mean_born_charge_e": 5.3, "shift_against_O_pm_per_MV_per_cm": 1.38, "shift_against_O_pm_per_percent_of_strain": -0.27}, "O": {"coordination": 3.4, "bond_A": 2.163, "bader_charge_e": -1.36, "mean_born_charge_e": -2.65}}, "largest_shear_stress_that_the_held_shape_leaves_GPa": 0.5, "anions'_mean_polar_shift_A": 0.185, "vacancies'_and_guest_anions'_sites": [{"what": "anion vacancy", "bonded_sites": ["Tb", "Tb", "Zr"], "nearest_dopant_A": 2.1, "nearest_vacancy_A": 2.9}, {"what": "anion vacancy", "bonded_sites": ["Tb", "Tb", "Zr"], "nearest_dopant_A": 2.1, "nearest_vacancy_A": 2.9}, {"what": "anion vacancy", "bonded_sites": ["Zr", "Zr", "Zr"], "nearest_dopant_A": 4.3, "nearest_vacancy_A": 5.2}], "effective_polar_frequency_per_cm": 265, "ions'_part_of_the_permittivity_33": {"linear": 30.0, "between fields of ±1 MV/cm": 30.6}, "with_the_ions_clamped": {"e33_C_per_m2": 0.42, "C33_GPa": 416}, "ions'_part_of_e33_C_per_m2": {"linear": -0.73, "between strains of ±0.5%": -0.73}}}, "tetragonal (P4₂/nmc)": {"mean_static_permittivity": {"r²SCAN+rVV10": 34.0, "r²SCAN": 34.5, "PBEsol": 36.1, "LDA": 31.3, "HSE06": 33.0}, "static_permittivity's_principal_values": {"r²SCAN+rVV10": [31.0, 35.2, 35.8], "r²SCAN": [30.6, 35.8, 37.0], "PBEsol": [33.8, 36.3, 38.3], "LDA": [29.0, 30.8, 34.0], "HSE06": [29.3, 33.3, 36.4]}, "mean_optical_permittivity": {"r²SCAN+rVV10": 4.9, "r²SCAN": 4.87, "PBEsol": 5.34, "LDA": 5.34, "HSE06": 4.54}, "Hill_bulk_and_shear_moduli_GPa": {"r²SCAN+rVV10": [188, 65]}, "gap_eV": {"r²SCAN+rVV10": 4.26, "r²SCAN": 4.27, "PBEsol": 3.77, "LDA": 3.74, "HSE06": 5.41}, "lattice_constants_A": {"r²SCAN+rVV10": [5.157, 5.149, 5.155], "r²SCAN": [5.174, 5.167, 5.173], "PBEsol": [5.14, 5.133, 5.14], "LDA": [5.094, 5.09, 5.096], "HSE06": [5.159, 5.152, 5.159]}, "share_of_Hf_and_Zr_with_eight_bonds_of_those_that_vacancies_allow": {"r²SCAN+rVV10": 0.74, "r²SCAN": 0.49, "PBEsol": 0.68, "LDA": 0.74, "HSE06": 0.49}, "note": "In r²SCAN+rVV10 it's nearer to the cubic phase than to the tetragonal one.", "what_explains_them_in_r²SCAN+rVV10": {"volume_per_cation_site_A3": 34.22, "density_g_per_cm3": 6.523, "by_element": {"Tb": {"coordination": 7.8, "bond_A": 2.341, "bader_charge_e": 2.22, "mean_born_charge_e": 4.03, "shift_against_O_pm_per_MV_per_cm": 1.09}, "Zr": {"coordination": 6.7, "bond_A": 2.157, "bader_charge_e": 2.69, "mean_born_charge_e": 5.37, "shift_against_O_pm_per_MV_per_cm": 1.18}, "O": {"coordination": 3.5, "bond_A": 2.183, "bader_charge_e": -1.36, "mean_born_charge_e": -2.68}}, "largest_shear_stress_that_the_held_shape_leaves_GPa": 0.4, "anions'_mean_tetragonal_shift_along_a_b_c_A": [0.08, 0.09, 0.07], "vacancies'_and_guest_anions'_sites": [{"what": "anion vacancy", "bonded_sites": ["Zr", "Zr", "Zr", "Zr"], "nearest_dopant_A": 4.3, "nearest_vacancy_A": 5.8}, {"what": "anion vacancy", "bonded_sites": ["Zr", "Zr", "Zr", "Zr"], "nearest_dopant_A": 4.3, "nearest_vacancy_A": 5.8}, {"what": "anion vacancy", "bonded_sites": ["Zr", "Zr", "Zr", "Zr"], "nearest_dopant_A": 4.3, "nearest_vacancy_A": 5.8}], "effective_polar_frequency_per_cm": 241, "ions'_part_of_the_permittivity_33": {"linear": 29.2, "between fields of ±1 MV/cm": 29.4}}}, "monoclinic (P2₁/c)": {"mean_static_permittivity": {"r²SCAN+rVV10": 19.0, "r²SCAN": 19.4, "PBEsol": 19.8, "LDA": 18.6, "HSE06": 18.8}, "static_permittivity's_principal_values": {"r²SCAN+rVV10": [16.7, 19.6, 20.6], "r²SCAN": [17.1, 20.1, 21.2], "PBEsol": [17.5, 20.3, 21.6], "LDA": [16.5, 19.1, 20.3], "HSE06": [16.7, 19.3, 20.4]}, "mean_optical_permittivity": {"r²SCAN+rVV10": 4.66, "r²SCAN": 4.63, "PBEsol": 5.04, "LDA": 5.05, "HSE06": 4.32}, "Hill_bulk_and_shear_moduli_GPa": {"r²SCAN+rVV10": [174, 80]}, "gap_eV": {"r²SCAN+rVV10": 4.06, "r²SCAN": 4.1, "PBEsol": 3.61, "LDA": 3.57, "HSE06": 5.24}, "lattice_constants_A": {"r²SCAN+rVV10": [5.347, 5.211, 5.243], "r²SCAN": [5.37, 5.228, 5.254], "PBEsol": [5.339, 5.205, 5.233], "LDA": [5.288, 5.163, 5.193], "HSE06": [5.362, 5.224, 5.237]}, "what_explains_them_in_r²SCAN+rVV10": {"angles_deg": [90.0, 90.0, 98.3], "volume_per_cation_site_A3": 36.14, "density_g_per_cm3": 6.176, "by_element": {"Tb": {"coordination": 6.6, "bond_A": 2.302, "bader_charge_e": 2.2, "mean_born_charge_e": 3.95, "shift_against_O_pm_per_MV_per_cm": 0.61}, "Zr": {"coordination": 6.4, "bond_A": 2.132, "bader_charge_e": 2.67, "mean_born_charge_e": 5.2, "shift_against_O_pm_per_MV_per_cm": 0.59}, "O": {"coordination": 3.3, "bond_A": 2.154, "bader_charge_e": -1.35, "mean_born_charge_e": -2.61}}, "largest_shear_stress_that_the_held_shape_leaves_GPa": 0.9, "vacancies'_and_guest_anions'_sites": [{"what": "anion vacancy", "bonded_sites": ["Tb", "Tb", "Zr"], "nearest_dopant_A": 2.1, "nearest_vacancy_A": 5.6}, {"what": "anion vacancy", "bonded_sites": ["Zr", "Zr", "Zr"], "nearest_dopant_A": 3.8, "nearest_vacancy_A": 5.2}, {"what": "anion vacancy", "bonded_sites": ["Zr", "Zr", "Zr"], "nearest_dopant_A": 3.6, "nearest_vacancy_A": 5.2}], "effective_polar_frequency_per_cm": 333, "ions'_part_of_the_permittivity_33": {"linear": 14.8, "between fields of ±1 MV/cm": 14.8}}}}, "changes": {"from": "ZrO2, stress-free", "the polar phase's mean static permittivity": {"r²SCAN+rVV10": 3.3, "r²SCAN": 2.7, "PBEsol": 3.2, "HSE06": 2.5, "methods_agree_on_the_sign": "yes"}, "the polar phase's e33, in C/m²": {"r²SCAN+rVV10": 1.35, "r²SCAN": 1.29, "PBEsol": 1.38, "HSE06": 1.31, "methods_agree_on_the_sign": "yes"}, "the polar phase's d33 with its plane clamped, in pm/V": {"r²SCAN+rVV10": 3.55, "r²SCAN": 3.34, "PBEsol": 3.73, "HSE06": 3.26, "methods_agree_on_the_sign": "yes"}, "the tetragonal phase's mean static permittivity": {"r²SCAN+rVV10": -14.7, "r²SCAN": -22.3, "PBEsol": -15.4, "LDA": -8.9, "HSE06": -19.3, "methods_agree_on_the_sign": "yes"}, "the monoclinic phase's mean static permittivity": {"r²SCAN+rVV10": -0.8, "r²SCAN": -0.7, "PBEsol": -0.8, "LDA": -0.9, "HSE06": -0.4, "methods_agree_on_the_sign": "yes"}}, "r²SCAN+rVV10_structure_of_the_polar_phase": {"cell_A": [[10.498, 0.0, 0.0], [0.0, 10.278, 0.0], [0.0, 0.0, 10.342]], "fractional_positions": {"Tb": "0.9878 0.0047 0.9977; 0.7640 0.4716 0.7553; 0.4830 0.7708 0.7400; 0.4940 0.4871 0.4826; 0.4936 0.2441 0.2451; 0.2697 0.4913 0.7449", "Zr": "0.9928 0.9941 0.5120; 0.0162 0.7496 0.7544; 0.0190 0.7610 0.2548; 0.9825 0.4926 0.0060; 0.9825 0.4875 0.5064; 0.0211 0.2562 0.7579; 0.0078 0.2584 0.2519; 0.7594 0.9889 0.7443; 0.7696 0.9954 0.2566; 0.7441 0.7714 0.0146; 0.7639 0.7513 0.4841; 0.7576 0.4865 0.2556; 0.7326 0.2573 0.0074; 0.7345 0.2483 0.4989; 0.4890 0.9920 0.9939; 0.5137 0.9892 0.4836; 0.5130 0.7564 0.2404; 0.4896 0.4904 0.9999; 0.5130 0.2503 0.7564; 0.2439 0.9945 0.7592; 0.2639 0.9946 0.2576; 0.2305 0.7614 0.0033; 0.2398 0.7655 0.5006; 0.2592 0.5047 0.2402; 0.2349 0.2683 0.0102; 0.2336 0.2647 0.4854", "O": "0.8552 0.8504 0.8682; 0.8964 0.8520 0.6204; 0.8784 0.8674 0.3750; 0.8812 0.8561 0.1323; 0.9229 0.5967 0.8403; 0.8149 0.5915 0.5826; 0.9159 0.6109 0.3435; 0.8172 0.5979 0.0823; 0.8761 0.3399 0.8864; 0.8880 0.3435 0.6255; 0.8612 0.3632 0.3807; 0.8812 0.3671 0.1328; 0.9259 0.0879 0.8025; 0.8242 0.0837 0.5737; 0.9198 0.1072 0.3471; 0.8227 0.1099 0.1041; 0.6144 0.8785 0.8768; 0.6422 0.8466 0.6125; 0.6284 0.8710 0.3660; 0.6381 0.9002 0.1254; 0.6579 0.6286 0.3614; 0.5782 0.6607 0.0724; 0.6159 0.3750 0.8827; 0.6314 0.3675 0.6209; 0.6250 0.3674 0.3676; 0.6322 0.3965 0.1230; 0.6800 0.1414 0.8399; 0.5816 0.1204 0.6081; 0.6505 0.1170 0.3583; 0.5740 0.1494 0.0695; 0.3510 0.8667 0.8780; 0.3733 0.9179 0.6124; 0.3751 0.8567 0.3679; 0.3887 0.8655 0.1219; 0.4842 0.5776 0.8186; 0.3647 0.6394 0.5862; 0.4242 0.5984 0.3012; 0.3233 0.6013 0.0623; 0.3708 0.3511 0.8779; 0.3800 0.3238 0.6159; 0.3495 0.3768 0.3688; 0.3740 0.3719 0.1203; 0.4173 0.0921 0.8279; 0.3885 0.1111 0.3946; 0.3327 0.1103 0.1087; 0.1116 0.8868 0.8715; 0.1364 0.8776 0.6301; 0.1201 0.8978 0.3819; 0.1396 0.8924 0.1344; 0.1810 0.6611 0.8357; 0.0845 0.6406 0.5852; 0.1778 0.6608 0.3357; 0.0706 0.6558 0.0892; 0.1144 0.3902 0.8796; 0.1281 0.3799 0.6184; 0.1073 0.3938 0.3744; 0.1294 0.4027 0.1258; 0.1694 0.1481 0.8550; 0.1214 0.1267 0.6017; 0.1643 0.1546 0.3317; 0.0775 0.1701 0.0917"}}, "notes_on_the_results": {"doubts": ["In every method the polar cell lies 35 to 36% of the way from the pure phase to the tetragonal phase, so its piezoelectric constants can be far from an undistorted one's.", "Of two searches for the stress-free polar phase, before any neutral vacancy was added, the less distorted cell was kept, which lay 36% of the way to another phase or variant. The other, at 42%, was 11 meV per formula unit lower in r²SCAN+rVV10.", "In every method the tetragonal cell has distorted with the cell's own period, and only 49 to 74% of the Hf and Zr that could have eight bonds keep them. That can halve its permittivity."]}, "run_times": ["one phase's search with PET-MAD, and its r²SCAN+rVV10 relaxations in our DFT code, 6 runs (93 atoms): 1,215 to 6,301 s each on 8 vCPUs (Intel Xeon).", "r²SCAN+rVV10 relaxations and responses to fields and strains, for 3 phases, in our DFT code (93 atoms): 3,518 s on 16 vCPUs (AMD EPYC).", "the phases relaxed again in r²SCAN, in our DFT code, with steps from PET-MAD (93 atoms): 139 s on 8 vCPUs (AMD EPYC).", "r²SCAN relaxations and responses to fields and strains, for 3 phases, in our DFT code (93 atoms): 1,762 s on 16 vCPUs (AMD EPYC).", "the phases relaxed again in PBEsol, in our DFT code, with steps from PET-MAD (93 atoms): 244 s on 8 vCPUs (Intel Xeon).", "PBEsol relaxations and responses to fields and strains, for 3 phases, in our DFT code (93 atoms): 2,568 s on 16 vCPUs (AMD EPYC).", "the phases relaxed again in LDA, in our DFT code, with steps from PET-MAD (93 atoms): 265 s on 8 vCPUs (AMD EPYC).", "LDA relaxations and responses to fields and strains, for 2 phases, in our DFT code (93 atoms): 734 s on 16 vCPUs (AMD EPYC).", "HSE06 relaxations and responses to fields and strains, for 3 phases, in our DFT code (93 atoms): 371 s on one H100."]}